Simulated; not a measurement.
{"formula": "Cu2HgSnTe4", "space_group": "I-42m", "property": "point defect", "of": {"defect": "Hg on Cu's site"}, "method": {"name": "r²SCAN+rVV10 supercell at one k-point, searched from several starting structures in PBEsol, corrected for its size, and set against HSE06's band edges", "program": "VASP 6.6.1, with our DFT code for the band edges and the permittivity, and pydefect 0.10.1 for the correction", "known_error": "This sort of defect wasn't checked systematically, but donors' levels deeper than 0.1 eV were 0.4 eV from measured ones on average, and anion vacancies' 0.6 eV; formation energies were 0.5 eV off for Schottky and Frenkel pairs, nearly all in halides, and a like calculation of neutral oxygen vacancies was 0.8 eV off; those tests had no host whose gap r²SCAN closes."}, "notes": ["The remaining notes are on the crystal's structure and ground state.", "r²SCAN+rVV10 puts Cu's and Ag's filled d levels too high, so such a compound's gap is typically 0.6 to 1.1 eV too narrow, and can close."], "caution": "Some of these results are doubtful; see the notes after them.", "values": {"host_band_gap_eV": 0.39, "stable_charges": [1, 0], "further_charges_may_be_stable": true, "transition_levels": [{"charges": "+1/0", "above_valence_band_eV": 0.38, "below_conduction_band_eV": 0.01, "kind": "shallow donor"}], "formation_energy_with_fermi_level_at_valence_band_top_eV": {"+1": 0.06, "0": 0.44}, "formation_energy_with_fermi_level_in_mid_gap_eV": 0.25, "growth_for_these_energies": {"favours_the_defect": "most", "chemical_potentials_from_elements_at_0_K_eV": {"Hg": -0.32, "Cu": -0.22}, "in_equilibrium_with": ["solid HgTe from the Materials Project", "solid SnTe from the Materials Project"]}}, "structure": {"cell": {"a": 6.22, "c": 12.295}, "sites": [["Cu", "4d", 0, 0.5, 0.25], ["Hg", "2a", 0, 0, 0], ["Sn", "2b", 0, 0, 0.5], ["Te", "8i", 0.2476, 0.2476, 0.3574]], "relaxed_in": "r²SCAN+rVV10", "starting_structure": "a calculated one from the Materials Project"}, "ground_state": {"method": "r²SCAN+rVV10", "program": "our DFT code", "energy_above_hull_meV_per_atom": 2, "magnetic_order": "none"}, "notes_on_the_results": {"notes": ["Charges from +1 to −1 were calculated, in a supercell of 48 atoms whose images lie 11.6 Å apart. There, at one mean-value k-point, away from Γ, VASP relaxed seven defect structures with PBEsol, and then, with r²SCAN+rVV10, the best at each charge that the defect held. A relaxation stops, often at its first step in the second functional, once it is predicted to gain under 4 meV more in the first or 8 meV in the second, and that gain is counted. One that runs out of steps may have up to 50 meV left. The size correction (after Kumagai and Oba) uses a static permittivity of 13.0 to 14.7 by axis, from our DFT code's perturbation theory with r²SCAN. That functional gives this crystal next to no gap, so the permittivity is a rough one, from a coarse k-mesh that avoids the points of high symmetry, and with the response to a field in HSE06.", "Aligned by the mean electrostatic potential, HSE06's valence-band top lies 0.36 eV below r²SCAN+rVV10's, and its conduction-band bottom 0.12 eV above r²SCAN+rVV10's, whose bands overlap by 0.10 eV with the supercell's settings. Since its bands meet or nearly do, r²SCAN+rVV10's edges needn't be the same states as HSE06's, so whatever rests on them is rough. Spin–orbit coupling is left out, and may narrow that gap by up to a few tenths of an eV. Unless it is said below, a deep level stays put while those edges move, so its depth changes by that edge's shift.", "The level (+1/0) is shallow: no deeper state of its electron was found by a search that began in PBEsol, and a hydrogen-like model with a calculated band mass of 0.15 free-electron masses binds it by under 0.01 eV.", "At a charge of +1, it has 4 Te at 2.82 Å, where Cu had 4 Te at 2.57 Å.", "These energies put the crystal 2 meV per atom above its competing phases of other formulas, which is within the functional's error, so it is taken as level with them, which narrows the chemical potentials' range or fixes them.", "At a charge of −1 the extra electrons spread widely from each of the search's usual starting structures that settled in PBEsol, whose conduction band lies too low. So three distorted starting structures were relaxed again at a k-point where that band lies 0.13 eV higher. The lowest structure that kept those electrons localised gave no such state back at the usual k-point, with its atoms held. A DX centre isn't ruled out.", "With so narrow a gap in r²SCAN the bands are far from parabolic, so the band mass is rough, and so is a shallow level's depth. Only the nearest neighbours are listed, so longer bonds may be left out."]}, "run_times": {"this_property": ["Our DFT code, r²SCAN single point, 2 runs (8 atoms): 10 s (36 k-points) and 32 s (392 k-points) on 4 vCPUs (Intel Xeon).", "Our DFT code, r²SCAN single point with band energies, 2 runs (8 atoms, 200 k-points): 13 s (bands at 100 k-points) and 20 s (bands at 301 k-points) on 16 vCPUs (AMD EPYC).", "Our DFT code, r²SCAN single point with band energies, 2 runs (8 atoms): 13 s (75 k-points, bands at 4 k-points) and 23 s (200 k-points, bands at 7 k-points) on 4 vCPUs (Intel Xeon).", "Our DFT code, HSE06 single point with band energies, 2 runs (8 atoms, 75 k-points): 35 s (bands at 1 k-point) and 80 s (bands at 3 k-points) on 16 vCPUs (AMD EPYC).", "Our DFT code, HSE06 single point (8 atoms, 75 k-points): 46 s on 16 vCPUs (AMD EPYC).", "Our DFT code, r²SCAN DFPT permittivity and Born charges with their ground state, stopped by an error (8 atoms, 32 k-points): 15 s on 16 vCPUs (AMD EPYC).", "Our DFT code, HSE06 DFPT permittivity and Born charges with their ground state (8 atoms, 32 k-points): 32 min on 16 vCPUs (AMD EPYC).", "Our DFT code, r²SCAN DFPT Γ-point phonons with their ground state (8 atoms, 32 k-points): 43 min on 4 vCPUs (Intel Xeon).", "pydefect, finite-size charge corrections, 7 runs: 2 to 3 s each on 4 vCPUs (AMD EPYC), summing to 18 s.", "Its runs, timed or not, include those on the perfect crystal, and any on an element, but not those behind its hull of competing phases."]}}